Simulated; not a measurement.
{"formula": "Ga3V8Mo4S24", "space_group": "P1", "property": "band gap", "method": {"name": "HSE06, without phonons or spin–orbit coupling", "program": "dft", "known_error": "In our tests on 44 magnetic insulators of 3d metals, HSE06 missed the measured gap, mostly an edge of absorption, by 0.7 eV on average, and was usually too wide."}, "notes": ["The least direct gap is taken within one spin.", "HSE06 can open a false gap in a magnetic chalcogenide, pnictide or intermetallic compound of V, Cr, Fe, Co or Ni that is really a metal, or make a real gap far too wide: in one of our tests three times the measured one.", "Coordinates of k are in the reciprocal axes of the conventional cell.", "The remaining notes are on the crystal's structure and ground state.", "r²SCAN can choose the wrong magnetic order, or give one to a crystal that really has none."], "caution": "The crystal's structure or ground state is in some doubt; see the notes after the results.", "values": {"band_gap_eV": 1.16, "gap_type": "between opposite spins", "valence_top_at": "zone-boundary point k = (0.5, 0, 0)", "conduction_bottom_at": "Γ", "least_direct_gap_eV": 1.27, "least_direct_gap_at": "zone-boundary point k = (0, 0, 0.5)"}, "structure": {"cell": {"a": 6.846, "b": 9.728, "c": 11.918, "alpha": 113.5, "beta": 106.23, "gamma": 91.01}, "sites": [["Ga", "1a", 0, 0, 0], ["Ga", "1a", 0.3337, 0.33, 0.6655], ["Ga", "1a", 0.6653, 0.6653, 0.3324], ["V", "1a", 0.0733, 0.4641, 0.1417], ["V", "1a", 0.1182, 0.9339, 0.6667], ["V", "1a", 0.2525, 0.6462, 0.5206], ["V", "1a", 0.4534, 0.2721, 0.3315], ["V", "1a", 0.5974, 0.9874, 0.1895], ["V", "1a", 0.7406, 0.129, 0.4748], ["V", "1a", 0.7872, 0.6066, 0.9986], ["V", "1a", 0.932, 0.3221, 0.8559], ["Mo", "1a", 0.1897, 0.5943, 0.9984], ["Mo", "1a", 0.3968, 0.7967, 0.8008], ["Mo", "1a", 0.5328, 0.93, 0.6686], ["Mo", "1a", 0.8559, 0.2586, 0.3312], ["S", "1a", 0.0596, 0.1932, 0.6654], ["S", "1a", 0.0623, 0.6985, 0.6624], ["S", "1a", 0.0704, 0.7108, 0.1753], ["S", "1a", 0.0826, 0.2217, 0.1807], ["S", "1a", 0.234, 0.3697, 0.4829], ["S", "1a", 0.2378, 0.8696, 0.4934], ["S", "1a", 0.2486, 0.3588, 0.9993], ["S", "1a", 0.264, 0.8597, 0.999], ["S", "1a", 0.3909, 0.527, 0.3316], ["S", "1a", 0.4089, 0.0511, 0.8401], ["S", "1a", 0.4132, 0.037, 0.3321], ["S", "1a", 0.4162, 0.5541, 0.8459], ["S", "1a", 0.5602, 0.2, 0.1545], ["S", "1a", 0.5671, 0.7066, 0.1501], ["S", "1a", 0.5849, 0.692, 0.6606], ["S", "1a", 0.6013, 0.1927, 0.666], ["S", "1a", 0.7245, 0.8616, 0.998], ["S", "1a", 0.7366, 0.3752, 0.5079], ["S", "1a", 0.7469, 0.3717, 0.9985], ["S", "1a", 0.7526, 0.8881, 0.5138], ["S", "1a", 0.8934, 0.5349, 0.8216], ["S", "1a", 0.9052, 0.0422, 0.8186], ["S", "1a", 0.9148, 0.0226, 0.3318], ["S", "1a", 0.9282, 0.5235, 0.3305]], "relaxed_in": "r²SCAN", "starting_structure": "a calculated one from the Materials Project"}, "ground_state": {"method": "r²SCAN", "program": "dft", "energy_above_hull_meV_per_atom": 25, "band_gap_eV": 0.41, "magnetic_order": "ferrimagnetic", "kind_of_order_is_decided_in_this_method": false}, "notes_on_the_results": {"notes": ["The valence top is in the minority spin, and the conduction bottom in the other.", "The remaining notes are on the crystal's structure and ground state.", "The magnetic order is undecided, since the lowest states are too close to rank with confidence."]}, "run_times": {"this_property": ["HSE06 single point with band energies (39 atoms, 12 k-points, bands at 7 k-points, spin-polarised): 3.5 min on 32 vCPUs (AMD EPYC)."]}}